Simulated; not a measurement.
{"material": "amorphous SiO₂/largely crystalline HfO₂ with an oxide layer of Mg, at 10.9×10¹⁴ cations/cm²", "family": "thinner and thicker dipole layers between amorphous silica and largely crystalline hafnia", "design": {"dopant": "Mg", "codopant": null, "share": 50, "cations": 12}, "added_cations_1e14_per_cm2": {"Mg": 10.88}, "method": "Learned potentials made this structure. NEP89 quenched the two films, and PET-MAD relaxed them, and then, with every mass set to 25 u, melted the middle of the stack at 5000 K, held it at 3200 K for 4.5 ps, cooled it to 1400 K in 9 ps and then to 100 K, and relaxed it. r²SCAN at 500 eV (PAW, Γ point, dipole correction) then relaxed it for up to 12 steps, towards 0.12 eV/Å. Atoms tagged 0 stayed where the potentials put them, and those tagged 2 moved as one body. The undoped stacks' and crystalline oxides' values were calculated beforehand in the DFT code, with the same PAW files. A threshold shift is the vacuum step of a blank, which is the same stack with a layer of HfO₂, less this stack's. The blank's layer has as many cations as this one. What HSE06 adds to the blank is taken from a blank with eight. No cell was tested for whether bonds still join the silica to the hafnia.", "check_against_measurements": "At this dose the method failed its check. With La, Al and Y, mean shifts from the blank were 0.37 V off, where predicting no shift gives 0.29, though the three came out in the measured order. From the stack with no layer, which wasn't the check's zero, they were 0.20 V off. The measured values were interpolated or scaled from other doses, and the other elements and quantities are unchecked at this one. Measured with Mg alone, in other stacks: −0.2 V (Ritzenthaler et al., ICICDT 2015) and −0.5 V (Sato et al., VLSI Symposium 2008), both at unknown doses.", "limits": "There is no silicon channel, gate metal or fixed charge, and the layer was put at the interface by hand. The potentials have no explicit long-range electrostatics. PET-MAD's energies favour large dipoles more than r²SCAN's do, so it probably exaggerates differences between layers. The slab's free faces can set its gap. The melt's height is fixed by an assumed volume for each oxide, which the added thickness mostly repeats.", "note": "This is one small glass. Its step scatters from glass to glass by 0.6 to 1.2 V, depending on the layer, so only the mean of many is a prediction. A state's shares are as the DFT code divides it among the atoms, and another division would give other shares.", "zero_of_the_shifts": "The blank only adds HfO₂ to HfO₂, which should shift nothing, yet its vacuum step lies 0.41 ± 0.05 V from that of the stack with no layer, for an unknown cause. So the zero of these shifts is unsure by about that much, and those from the blank were mostly more negative than the measured ones.", "threshold_shift_of_all_cells_V": {"mean": -0.498, "standard_error": 0.091, "cells": 128, "mean_from_the_stack_with_no_layer": -0.088}, "r2SCAN": {"vacuum_step_hafnia_less_silica_eV": -3.656, "slab_gap_eV": 2.031, "highest_filled_state_shares": {"O": 0.95, "Si": 0.04, "Hf": 0.0, "Mg": 0.02}, "lowest_empty_state_shares": {"O": 0.39, "Si": 0.0, "Hf": 0.61, "Mg": 0.0}, "threshold_shift_V": 1.852, "largest_force_left_eV_per_angstrom": 0.082, "dopants": {"Mg": {"effective_coordination_number": 3.92, "oxygen_bond_angstrom": 1.984, "share_of_its_oxygens_on_Si": 0.68, "share_of_its_oxygens_on_Hf": 0.39}}, "Si_O_Si_bridges": 38, "oxygens_on_one_Si": 20, "O_O_bonds": 0}, "structure_from_the_learned_potentials": {"cell_angstrom": [10.5, 10.5, 29.0], "elements": "O O Si O O O O O O Si Si O Si Si Si O O O Si O O O Si O O O Si Si O O Si O O O Si O Si O O Si O O O O O Si O Si O Si Si O O Si Si Si O O O O O Si O O O O Si Si O O O O Hf Hf O Hf O O Hf O Hf O O Hf Hf O Hf O Hf O O O O O O Hf O O O O O Hf O Hf O O Hf Hf O O Hf O O O O O O O O O Hf O O O O Hf O O Hf Hf Hf O O Hf O Hf Hf O O O O O Hf O O Mg Mg O O O Mg Mg O O O Mg O O Mg Mg O Mg O Mg Mg O Mg Mg", "tags": "100001000111110101000100000111101001000111011101100111001001000100101010111212121111222121222211111122111121212122212122121122121111222222221122111111111111111111111111", "positions_angstrom": [[5.101, 4.405, 10.186], [2.27, 1.735, 8.48], [4.449, 5.534, 6.282], [8.019, 7.15, 5.289], [8.524, 3.012, 6.514], [1.271, 3.988, 10.154], [5.318, 6.712, 5.541], [0.569, 9.319, 8.73], [6.514, 10.289, 7.78], [2.774, 0.774, 9.76], [3.56, 6.643, 11.946], [5.884, 8.659, 9.862], [8.23, 1.803, 15.336], [6.925, 7.14, 14.78], [6.81, 8.898, 8.597], [8.003, 8.362, 14.842], [5.598, 1.404, 5.917], [8.344, 9.028, 9.216], [6.651, 0.181, 6.182], [6.735, 7.722, 7.487], [9.37, 0.597, 7.933], [6.132, 10.155, 12.183], [8.494, 4.187, 7.627], [1.124, 5.967, 8.405], [9.398, 8.479, 6.98], [2.342, 7.92, 7.258], [1.857, 1.486, 6.892], [10.112, 3.877, 10.18], [7.382, 8.025, 12.021], [4.473, 5.376, 12.351], [0.924, 0.185, 12.314], [7.057, 4.287, 8.327], [5.978, 3.013, 12.285], [2.818, 5.676, 6.188], [5.484, 4.293, 8.672], [3.002, 9.829, 15.189], [4.62, 2.615, 6.414], [8.17, 0.663, 5.745], [8.886, 5.684, 7.21], [5.987, 8.693, 11.494], [10.02, 6.258, 16.328], [2.571, 6.978, 13.277], [1.88, 10.378, 6.66], [5.388, 4.267, 15.185], [2.94, 1.759, 16.106], [1.236, 5.61, 9.976], [4.791, 5.529, 7.877], [2.951, 0.88, 14.655], [10.278, 7.047, 12.852], [1.972, 9.331, 7.893], [1.638, 6.504, 6.938], [10.097, 5.628, 10.461], [5.41, 7.4, 14.404], [5.705, 4.487, 11.683], [9.27, 1.555, 6.61], [6.573, 7.714, 5.867], [2.425, 6.395, 10.771], [0.367, 1.914, 6.333], [4.869, 4.063, 5.682], [9.853, 0.044, 12.539], [4.868, 2.918, 8.016], [9.285, 6.987, 6.328], [3.149, 9.836, 8.885], [7.8, 0.374, 14.767], [9.59, 3.572, 8.655], [6.321, 9.27, 5.395], [1.111, 7.844, 13.256], [9.541, 9.507, 8.236], [4.027, 1.242, 10.571], [3.066, 2.214, 6.095], [4.519, 7.944, 11.827], [0.346, 6.641, 5.937], [4.788, 4.23, 19.521], [8.16, 4.298, 19.682], [8.68, 2.678, 18.711], [3.07, 0.64, 22.173], [10.086, 0.348, 19.925], [8.32, 9.731, 21.695], [4.846, 9.519, 19.567], [6.569, 7.326, 23.708], [3.077, 1.637, 18.199], [9.644, 1.592, 16.152], [10.069, 8.256, 19.743], [8.333, 9.444, 19.577], [10.07, 5.887, 22.184], [3.066, 4.513, 23.658], [8.324, 3.222, 23.281], [8.29, 3.069, 14.355], [4.822, 8.474, 23.279], [6.608, 0.374, 20.037], [1.322, 7.003, 21.892], [4.819, 1.758, 21.888], [4.821, 7.005, 21.89], [3.068, 9.764, 23.641], [1.702, 0.987, 13.596], [10.086, 1.428, 18.051], [1.498, 5.569, 18.0], [1.299, 8.052, 17.829], [9.406, 3.091, 11.315], [3.107, 5.641, 20.017], [10.069, 7.325, 23.707], [3.07, 5.886, 22.185], [2.999, 0.384, 19.932], [1.484, 4.33, 19.571], [1.32, 0.144, 17.829], [10.103, 5.303, 19.93], [6.569, 5.89, 22.182], [6.547, 1.664, 18.356], [10.074, 2.073, 23.701], [8.163, 0.198, 17.945], [8.32, 8.477, 23.279], [4.808, 5.609, 18.028], [8.325, 4.482, 21.702], [1.324, 1.757, 21.882], [1.316, 9.729, 21.694], [8.224, 5.577, 18.207], [6.572, 9.769, 23.651], [3.045, 8.373, 19.765], [4.826, 9.73, 21.695], [10.075, 4.515, 23.659], [1.291, 9.434, 19.543], [3.07, 2.07, 23.708], [6.49, 5.632, 20.041], [6.465, 3.108, 19.79], [4.816, 4.479, 21.702], [4.82, 3.222, 23.283], [6.992, 2.212, 16.413], [6.571, 4.516, 23.653], [3.172, 6.96, 18.299], [6.566, 6.907, 18.328], [9.949, 6.737, 18.226], [3.12, 3.092, 19.732], [8.319, 7.006, 21.89], [10.072, 0.638, 22.175], [6.57, 2.076, 23.704], [1.32, 8.473, 23.279], [6.57, 0.64, 22.176], [3.073, 7.323, 23.711], [10.07, 9.767, 23.65], [8.322, 1.757, 21.888], [3.205, 6.926, 16.186], [4.87, 0.396, 18.088], [1.323, 3.222, 23.28], [1.32, 4.478, 21.699], [6.685, 6.527, 16.312], [7.98, 9.607, 16.286], [1.386, 6.408, 16.064], [7.869, 5.978, 14.136], [7.202, 5.092, 11.671], [4.789, 2.845, 17.889], [4.916, 2.527, 15.608], [7.941, 3.326, 12.44], [4.352, 1.372, 14.049], [1.498, 0.652, 10.855], [1.563, 9.146, 12.47], [8.579, 6.474, 11.804], [1.079, 2.726, 18.398], [4.885, 8.14, 18.034], [7.262, 4.466, 15.25], [3.712, 8.164, 14.574], [0.865, 8.044, 14.89], [5.028, 1.305, 12.166], [8.325, 8.134, 17.859], [1.545, 9.316, 16.306], [9.49, 7.039, 14.662], [6.624, 8.353, 19.817], [4.803, 5.862, 15.887], [8.053, 9.85, 13.007]]}, "structure_after_r2SCAN": {"cell_angstrom": [10.5, 10.5, 29.0], "elements": "O O Si O O O O O O Si Si O Si Si Si O O O Si O O O Si O O O Si Si O O Si O O O Si O Si O O Si O O O O O Si O Si O Si Si O O Si Si Si O O O O O Si O O O O Si Si O O O O Hf Hf O Hf O O Hf O Hf O O Hf Hf O Hf O Hf O O O O O O Hf O O O O O Hf O Hf O O Hf Hf O O Hf O O O O O O O O O Hf O O O O Hf O O Hf Hf Hf O O Hf O Hf Hf O O O O O Hf O O Mg Mg O O O Mg Mg O O O Mg O O Mg Mg O Mg O Mg Mg O Mg Mg", "tags": "100001000111110101000100000111101001000111011101100111001001000100101010111212121111222121222211111122111121212122212122121122121111222222221122111111111111111111111111", "positions_angstrom": [[5.094, 4.387, 10.188], [2.27, 1.735, 8.48], [4.449, 5.534, 6.282], [8.019, 7.15, 5.289], [8.524, 3.012, 6.514], [1.344, 3.887, 10.065], [5.318, 6.712, 5.541], [0.569, 9.319, 8.73], [6.514, 10.289, 7.78], [2.767, 0.763, 9.74], [3.6, 6.508, 11.904], [5.866, 8.614, 9.842], [8.278, 1.699, 15.199], [6.981, 7.056, 14.625], [6.81, 8.898, 8.597], [8.077, 8.26, 14.7], [5.598, 1.404, 5.917], [8.341, 9.029, 9.227], [6.651, 0.181, 6.182], [6.735, 7.722, 7.487], [9.37, 0.597, 7.933], [6.137, 10.035, 12.172], [8.494, 4.187, 7.627], [1.124, 5.967, 8.405], [9.398, 8.479, 6.98], [2.342, 7.92, 7.258], [1.857, 1.486, 6.892], [10.19, 3.769, 10.148], [7.378, 7.891, 11.964], [4.534, 5.279, 12.377], [0.942, 0.096, 12.257], [7.057, 4.287, 8.327], [6.023, 2.906, 12.235], [2.818, 5.676, 6.188], [5.484, 4.293, 8.672], [3.041, 9.743, 15.117], [4.62, 2.615, 6.414], [8.17, 0.663, 5.745], [8.886, 5.684, 7.21], [5.988, 8.588, 11.462], [10.09, 6.104, 16.17], [2.579, 6.861, 13.21], [1.88, 10.378, 6.66], [5.414, 4.181, 15.096], [2.935, 1.684, 16.009], [1.283, 5.508, 9.931], [4.791, 5.529, 7.877], [2.964, 0.788, 14.573], [10.306, 6.99, 12.712], [1.972, 9.331, 7.893], [1.638, 6.504, 6.938], [10.167, 5.502, 10.475], [5.462, 7.339, 14.283], [5.748, 4.391, 11.658], [9.27, 1.555, 6.61], [6.573, 7.714, 5.867], [2.487, 6.26, 10.73], [0.367, 1.914, 6.333], [4.869, 4.063, 5.682], [9.885, -0.107, 12.531], [4.868, 2.918, 8.016], [9.285, 6.987, 6.328], [3.149, 9.836, 8.885], [7.812, 0.27, 14.67], [9.59, 3.572, 8.655], [6.321, 9.27, 5.395], [1.14, 7.761, 13.138], [9.541, 9.507, 8.236], [3.996, 1.226, 10.588], [3.066, 2.214, 6.095], [4.521, 7.84, 11.802], [0.346, 6.641, 5.937], [4.832, 4.127, 19.338], [8.208, 4.189, 19.508], [8.735, 2.552, 18.592], [3.109, 0.504, 22.004], [10.117, 0.225, 19.777], [8.358, 9.596, 21.526], [4.885, 9.404, 19.393], [6.607, 7.191, 23.539], [3.111, 1.532, 18.066], [9.694, 1.503, 16.009], [10.104, 8.128, 19.611], [8.384, 9.323, 19.416], [10.108, 5.752, 22.016], [3.104, 4.377, 23.489], [8.362, 3.087, 23.112], [8.339, 2.942, 14.197], [4.86, 8.338, 23.11], [6.653, 0.263, 19.88], [1.36, 6.868, 21.723], [4.857, 1.622, 21.719], [4.859, 6.87, 21.721], [3.106, 9.628, 23.472], [1.703, 0.9, 13.548], [10.13, 1.314, 17.896], [1.581, 5.423, 17.804], [1.312, 7.93, 17.702], [9.554, 2.918, 11.283], [3.144, 5.534, 19.859], [10.107, 7.19, 23.538], [3.109, 5.751, 22.016], [3.035, 0.269, 19.783], [1.527, 4.224, 19.391], [1.34, 0.016, 17.682], [10.152, 5.198, 19.762], [6.608, 5.754, 22.013], [6.596, 1.56, 18.202], [10.112, 1.937, 23.532], [8.21, 0.083, 17.789], [8.359, 8.341, 23.111], [4.851, 5.511, 17.858], [8.364, 4.346, 21.533], [1.363, 1.621, 21.714], [1.354, 9.593, 21.525], [8.262, 5.457, 18.032], [6.611, 9.633, 23.482], [3.082, 8.265, 19.6], [4.864, 9.594, 21.526], [10.113, 4.38, 23.49], [1.319, 9.301, 19.386], [3.108, 1.934, 23.539], [6.532, 5.518, 19.882], [6.508, 3.01, 19.618], [4.854, 4.344, 21.533], [4.858, 3.087, 23.114], [7.06, 2.146, 16.286], [6.609, 4.38, 23.484], [3.208, 6.852, 18.127], [6.608, 6.798, 18.163], [9.995, 6.617, 18.043], [3.167, 2.993, 19.569], [8.357, 6.87, 21.722], [10.11, 0.502, 22.006], [6.608, 1.94, 23.535], [1.359, 8.337, 23.11], [6.608, 0.505, 22.007], [3.111, 7.188, 23.542], [10.108, 9.631, 23.481], [8.36, 1.621, 21.719], [3.241, 6.86, 16.036], [4.913, 0.291, 17.936], [1.361, 3.086, 23.112], [1.359, 4.342, 21.531], [6.726, 6.476, 16.173], [8.03, 9.487, 16.145], [1.459, 6.216, 15.84], [7.906, 5.868, 14.018], [7.262, 4.962, 11.592], [4.833, 2.735, 17.734], [4.941, 2.444, 15.486], [8.002, 3.169, 12.274], [4.368, 1.274, 13.978], [1.474, 0.608, 10.813], [1.64, 9.072, 12.397], [8.619, 6.377, 11.647], [1.11, 2.6, 18.285], [4.926, 8.036, 17.884], [7.281, 4.33, 15.052], [3.764, 8.124, 14.392], [0.878, 7.935, 14.774], [5.065, 1.203, 12.11], [8.398, 8.024, 17.703], [1.541, 9.187, 16.155], [9.532, 6.913, 14.514], [6.675, 8.244, 19.651], [4.852, 5.816, 15.7], [8.079, 9.716, 12.925]]}, "run_times": ["melt and quench of 2 cells with the learned potential PET-MAD, 64 runs (168 atoms): 2,048 to 5,435 s each on 4 vCPUs (AMD EPYC, Intel Xeon).", "r²SCAN relaxation, 128 runs (168 atoms): 111 to 1,016 s each on 16 vCPUs (AMD EPYC, Intel Xeon).", "HSE06 single point, 4 runs (168 atoms): 385 to 671 s each on 16 vCPUs (AMD EPYC, Intel Xeon)."]}